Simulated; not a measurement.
{"formula": "Tl6IBr5", "space_group": "C2/m", "property": "orbital make-up of the electronic states", "method": {"name": "r²SCAN+rVV10, with Löwdin's projections of the states", "program": "our DFT code", "known_error": "In our tests on 61 crystals, our DFT code and VASP agreed within 0.05 eV on a centre and 1 point on a share nine times in ten, but another choice of orbitals often changes a share by 10 to 60% of itself, and typically moves a centre by 0.1 eV, or by 0.3 for an early metal's d and 0.7 for a metal's p."}, "notes": ["Our DFT code projects the states on free atoms' orbitals, made orthogonal by Löwdin's method, and our own script averages over energy, so counts and shares are approximate.", "A shell's centre is the mean energy of the middle 80% of its filled states, over all its element's atoms, and its marks are the means around their 10% and 90% points. Its count includes its share of the bonds, so a formally empty shell has one too.", "Energies are from the valence-band top, and states are counted down to −17 eV. A shell may have gaps between its marks, so its centre is a mean and needn't be a level. Weight in a distant band can pull a mark far out, and the centre too.", "The shares of the highest filled and the lowest empty state are means over any states that are degenerate with them. Those within 0.3 eV can differ, since a flatter band nearby can outweigh that state.", "The rest of the states lies in shells that aren't named, such as most elements' outer s, or in no orbital, as between the atoms.", "These states are calculated without spin–orbit coupling, which would split Br 4p, I 5p and Tl 6p.", "The remaining notes are on the crystal's structure and ground state.", "Without spin–orbit coupling, the gap in r²SCAN+rVV10 of a halide of Tl or Pb is typically about 10% too narrow.", "With spin–orbit coupling a gap in r²SCAN+rVV10 is usually too narrow, so it needn't be nearer the real one than the gap without."], "structure": {"cell": {"a": 8.103, "b": 14.234, "c": 8.158, "beta": 109.99}, "sites": [["Tl", "4i", 0.2649, 0, 0.7508], ["Tl", "8j", 0.2397, 0.3274, 0.7404], ["I", "2a", 0, 0, 0], ["Br", "2d", 0, 0.5, 0.5], ["Br", "4g", 0, 0.3275, 0], ["Br", "4h", 0, 0.1566, 0.5]], "relaxed_in": "r²SCAN+rVV10", "starting_structure": "a calculated one from the Alexandria database"}, "values": {"filled_shells": {"Tl 6s": {"electrons_per_atom": 2.0, "centre_eV": -4.01, "lower_mark_eV": -5.2, "upper_mark_eV": -0.7}, "Tl 6p": {"electrons_per_atom": 0.8, "centre_eV": null, "lower_mark_eV": null, "upper_mark_eV": -1.4}, "I 5p": {"electrons_per_atom": 5.2, "centre_eV": -1.63, "lower_mark_eV": -3.8, "upper_mark_eV": -0.6}, "Br 4p": {"electrons_per_atom": 5.4, "centre_eV": -2.1, "lower_mark_eV": -4.0, "upper_mark_eV": -0.9}}, "shares_within_0.3_eV_of_the_valence_band_top_percent": {"Br 4p": 46, "Tl 6s": 34, "I 5p": 16, "Tl 6p": 3, "the rest": 1}, "shares_within_0.3_eV_of_the_conduction_band_bottom_percent": {"Tl 6p": 82, "Br 4p": 2, "Tl 6s": 1, "the rest": 15}, "shares_of_the_highest_filled_state_percent": {"Br 4p": 50, "Tl 6s": 35, "I 5p": 14, "the rest": 1}, "shares_of_the_lowest_empty_state_percent": {"Tl 6p": 84, "the rest": 16}}, "ground_state": {"method": "r²SCAN+rVV10", "program": "our DFT code", "energy_above_hull_meV_per_atom": 34, "magnetic_order": "none"}, "notes_on_the_results": {"notes": ["Part of Tl 6p lies far down, among the s bands, which pull its lower mark down to −14.1 eV, and can pull its centre too, which comes out at −4.04 eV, so neither is given as a value."]}, "run_times": {"this_property": ["Our DFT code, r²SCAN+rVV10 single point with density of states (12 atoms, 4×4×4 k-mesh, 648-point k-mesh for the density of states): 1.8 min on 16 vCPUs (Intel Xeon)."]}}